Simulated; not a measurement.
{"material": "amorphous SiO₂/largely crystalline HfO₂ with an oxide layer of 75% Ac and 25% Mg", "family": "dipole layers between amorphous silica and largely crystalline hafnia", "design": {"dopant": "Mg", "codopant": "Ac", "share": 75}, "added_cations_1e14_per_cm2": {"Ac": 5.44, "Mg": 1.81}, "method": "Learned potentials made this structure. NEP89 quenched the two films, and PET-MAD relaxed them, and then, with every mass set to 25 u, melted the middle of the stack at 5000 K, held it at 3200 K for 4.5 ps, cooled it to 1400 K in 9 ps and then to 100 K, and relaxed it. r²SCAN at 500 eV (PAW, Γ point, dipole correction) then relaxed it for up to 12 steps, towards 0.12 eV/Å. Atoms tagged 0 stayed where the potentials put them, and those tagged 2 moved as one body. The undoped stacks' and crystalline oxides' values were calculated beforehand in the DFT code, with the same PAW files. A threshold shift is the vacuum step of a blank, which is the same stack with a layer of HfO₂, less this stack's.", "check_against_measurements": "This method missed its check: for six elements, differences between mean shifts were 0.32 V off, where 0.25 was allowed and predicting no change gives 0.44. That supports a large change's direction, and not its size. The other quantities are unchecked. No measured shift was compared for Ac.", "limits": "There is no silicon channel, gate metal or fixed charge, and the layer was put at the interface by hand. The potentials have no explicit long-range electrostatics. PET-MAD's energies favour large dipoles more than r²SCAN's do, so it probably exaggerates differences between layers. The slab's free faces can set its gap. The melt's height is fixed by an assumed volume for each oxide, which the added thickness mostly repeats.", "note": "This is one small glass. Its step scatters from glass to glass by 0.6 to 1.2 V, depending on the layer, so only the mean of many is a prediction. A state's shares are as the DFT code divides it among the atoms, and another division would give other shares.", "zero_of_the_shifts": "The blank only adds HfO₂ to HfO₂, which should shift nothing, yet its vacuum step lies 0.26 ± 0.05 V from that of the stack with no layer, for an unknown cause. So the zero of these shifts is unsure by about that much, and those from the blank were mostly more negative than the measured ones.", "threshold_shift_of_all_cells_V": {"mean": -0.437, "standard_error": 0.076, "cells": 127, "mean_from_the_stack_with_no_layer": -0.168}, "r2SCAN": {"vacuum_step_hafnia_less_silica_eV": -0.855, "slab_gap_eV": 3.382, "highest_filled_state_shares": {"O": 0.93, "Si": 0.07, "Hf": 0.0, "Mg": 0.0, "Ac": 0.0}, "lowest_empty_state_shares": {"O": 0.63, "Si": 0.04, "Hf": 0.22, "Mg": 0.02, "Ac": 0.1}, "threshold_shift_V": -0.316, "largest_force_left_eV_per_angstrom": 0.434, "dopants": {"Ac": {"effective_coordination_number": 5.1, "oxygen_bond_angstrom": 2.524, "share_of_its_oxygens_on_Si": 0.4, "share_of_its_oxygens_on_Hf": 0.63}, "Mg": {"effective_coordination_number": 4.12, "oxygen_bond_angstrom": 2.015, "share_of_its_oxygens_on_Si": 0.75, "share_of_its_oxygens_on_Hf": 0.5}}, "Si_O_Si_bridges": 42, "oxygens_on_one_Si": 12, "O_O_bonds": 0}, "structure_from_the_learned_potentials": {"cell_angstrom": [10.5, 10.5, 29.0], "elements": "O O O O O Si Si O O O O O O O Si O O Si O O O Si Si Si Si O O Si O O O Si O Si O O O O O O O Si O O O Si O Si O O Si Si O O Si O Si O O Si Si O O O Si O Si O O Si O Si Hf Hf Hf Hf Hf O O O O Hf O O Hf O Hf Hf Hf O O O O Hf O Hf O O O O O O O O O O O O O O O Hf Hf O Hf O Hf O O O Hf O Hf O O O O Hf O Hf O Hf Hf Hf O O O O O O O O O Hf O O Mg O O O O O Ac O O Mg Ac Ac Ac Ac O O Ac", "tags": "1110111100111110000111101000101100000110110110000100000100101100011000012121212121222121221112221112222122112112122122121111221111112122122122111111111111111111111", "positions_angstrom": [[3.511, 6.688, 10.615], [7.959, 7.477, 11.734], [2.27, 4.482, 9.977], [6.349, 4.383, 5.705], [7.192, 8.879, 9.319], [7.313, 6.004, 12.105], [0.771, 5.222, 13.777], [5.192, 8.577, 11.055], [3.03, 7.819, 6.057], [0.044, 4.913, 8.435], [10.332, 0.222, 9.993], [6.358, 2.897, 9.924], [2.793, 9.722, 10.519], [3.954, 2.327, 9.973], [4.073, 9.626, 11.567], [4.617, 9.996, 6.226], [5.6, 1.878, 5.711], [1.66, 4.864, 8.492], [2.139, 3.711, 7.459], [0.426, 6.472, 12.842], [5.703, 6.15, 11.908], [2.905, 3.191, 10.86], [2.601, 9.911, 8.801], [7.954, 4.515, 5.969], [5.059, 6.994, 10.646], [3.749, 8.804, 8.406], [10.024, 2.492, 7.391], [2.183, 3.877, 5.839], [6.172, 1.68, 14.02], [4.959, 3.397, 7.785], [9.836, 1.44, 12.348], [7.718, 3.473, 10.635], [3.728, 3.622, 5.409], [8.817, 10.15, 6.105], [9.662, 0.844, 5.374], [1.021, 2.878, 5.243], [1.15, 9.013, 8.404], [3.732, 3.276, 12.295], [6.03, 6.684, 9.346], [2.187, 6.271, 7.897], [7.475, 2.824, 12.068], [0.665, 2.341, 12.586], [5.723, 0.973, 8.184], [9.587, 8.305, 9.844], [3.423, 9.257, 13.027], [6.803, 7.678, 8.256], [1.872, 5.429, 5.43], [10.202, 9.527, 8.888], [5.679, 7.827, 7.087], [1.491, 2.459, 11.214], [5.149, 3.364, 6.157], [10.038, 2.383, 5.763], [9.385, 9.998, 7.607], [8.171, 4.303, 7.585], [5.798, 0.552, 6.602], [2.61, 0.813, 8.199], [9.48, 3.697, 8.333], [8.848, 3.365, 5.223], [8.329, 9.979, 11.495], [4.233, 8.568, 6.892], [8.121, 8.627, 10.615], [9.031, 3.094, 9.765], [7.244, 10.468, 6.222], [8.555, 5.945, 5.453], [9.135, 7.288, 6.172], [7.613, 5.552, 13.611], [5.199, 2.324, 8.919], [8.223, 7.359, 7.531], [0.26, 7.228, 6.35], [1.817, 6.752, 6.385], [8.934, 8.699, 5.371], [9.869, 0.025, 11.541], [0.913, 1.375, 23.341], [10.399, 8.586, 19.67], [3.508, 3.125, 22.256], [5.158, 0.003, 14.151], [8.756, 6.625, 22.233], [6.693, 8.512, 18.814], [2.391, 4.874, 21.96], [5.798, 2.711, 18.526], [7.636, 4.876, 21.948], [3.096, 3.086, 14.488], [4.878, 3.129, 23.729], [7.321, 10.119, 23.766], [6.173, 1.373, 23.352], [3.65, 10.003, 19.962], [3.509, 6.627, 22.253], [7.868, 6.842, 18.331], [8.754, 10.125, 22.232], [2.065, 3.122, 23.777], [7.63, 7.135, 16.342], [6.066, 0.209, 16.608], [3.75, 1.11, 15.058], [6.173, 4.875, 23.349], [10.123, 3.124, 23.708], [0.917, 4.872, 23.343], [9.304, 8.438, 17.964], [6.687, 5.232, 18.489], [8.302, 1.276, 18.276], [4.918, 1.381, 21.77], [4.918, 8.375, 21.769], [7.322, 6.625, 23.764], [2.064, 6.625, 23.769], [1.045, 6.973, 19.704], [7.637, 8.374, 21.945], [10.165, 1.378, 21.751], [8.959, 3.214, 19.988], [3.384, 1.405, 17.68], [10.166, 8.379, 21.753], [8.984, 6.7, 20.081], [5.965, 8.75, 14.488], [6.174, 8.372, 23.348], [0.376, 4.266, 16.796], [7.321, 3.126, 23.766], [0.917, 8.376, 23.34], [0.84, 2.142, 18.727], [3.506, 10.128, 22.252], [4.877, 10.128, 23.724], [6.885, 3.215, 16.328], [2.062, 10.125, 23.773], [2.636, 1.242, 19.441], [9.344, 5.162, 18.021], [7.674, 3.426, 18.149], [8.953, 10.054, 20.147], [10.124, 6.626, 23.707], [4.877, 6.626, 23.729], [3.865, 6.725, 20.147], [7.714, 10.025, 17.542], [0.901, 9.327, 15.166], [4.693, 8.326, 19.411], [4.347, 3.739, 15.837], [0.075, 5.309, 19.724], [8.754, 3.126, 22.233], [9.79, 1.363, 19.689], [2.39, 1.377, 21.958], [10.165, 4.873, 21.755], [8.846, 10.17, 15.934], [2.392, 8.378, 21.959], [4.916, 4.88, 21.77], [0.006, 5.512, 15.207], [10.121, 10.131, 23.706], [7.637, 1.374, 21.954], [1.498, 4.748, 18.365], [5.145, 2.008, 16.755], [2.334, 4.943, 13.984], [4.51, 7.38, 17.615], [1.74, 10.026, 13.589], [0.922, 10.257, 19.164], [1.635, 3.036, 15.854], [0.326, 9.461, 12.3], [7.869, 5.066, 10.893], [9.504, 2.882, 16.57], [4.134, 4.763, 18.903], [3.263, 2.974, 20.149], [0.111, 3.774, 13.176], [5.564, 2.258, 12.056], [1.395, 7.4, 10.878], [8.102, 3.107, 14.374], [5.473, 6.793, 15.51], [9.416, 8.11, 14.819], [1.56, 1.557, 13.675], [4.923, 0.429, 12.041], [0.755, 0.781, 16.492]]}, "structure_after_r2SCAN": {"cell_angstrom": [10.5, 10.5, 29.0], "elements": "O O O O O Si Si O O O O O O O Si O O Si O O O Si Si Si Si O O Si O O O Si O Si O O O O O O O Si O O O Si O Si O O Si Si O O Si O Si O O Si Si O O O Si O Si O O Si O Si Hf Hf Hf Hf Hf O O O O Hf O O Hf O Hf Hf Hf O O O O Hf O Hf O O O O O O O O O O O O O O O Hf Hf O Hf O Hf O O O Hf O Hf O O O O Hf O Hf O Hf Hf Hf O O O O O O O O O Hf O O Mg O O O O O Ac O O Mg Ac Ac Ac Ac O O Ac", "tags": "1110111100111110000111101000101100000110110110000100000100101100011000012121212121222121221112221112222122112112122122121111221111112122122122111111111111111111111", "positions_angstrom": [[3.515, 6.682, 10.467], [7.905, 7.52, 11.696], [2.303, 4.466, 9.94], [6.349, 4.383, 5.705], [7.166, 8.915, 9.27], [7.264, 6.048, 12.069], [0.677, 5.256, 13.678], [5.17, 8.616, 11.003], [3.03, 7.819, 6.057], [0.044, 4.913, 8.435], [10.318, 0.24, 9.97], [6.323, 2.928, 9.875], [2.849, 9.923, 10.4], [3.907, 2.253, 9.919], [4.018, 9.615, 11.545], [4.617, 9.996, 6.226], [5.6, 1.878, 5.711], [1.66, 4.864, 8.492], [2.139, 3.711, 7.459], [0.283, 6.562, 12.831], [5.655, 6.186, 11.887], [2.854, 3.148, 10.778], [2.602, 9.949, 8.721], [7.954, 4.515, 5.969], [5.037, 7.024, 10.603], [3.749, 8.804, 8.406], [10.024, 2.492, 7.391], [2.183, 3.877, 5.839], [5.865, 2.058, 14.182], [4.959, 3.397, 7.785], [9.675, 1.569, 12.188], [7.66, 3.467, 10.632], [3.728, 3.622, 5.409], [8.817, 10.15, 6.105], [9.662, 0.844, 5.374], [1.021, 2.878, 5.243], [1.15, 9.013, 8.404], [3.666, 3.205, 12.213], [6.07, 6.686, 9.348], [2.187, 6.271, 7.897], [7.35, 2.799, 12.052], [0.513, 2.445, 12.423], [5.723, 0.973, 8.184], [9.562, 8.336, 9.849], [3.026, 8.927, 12.641], [6.803, 7.678, 8.256], [1.872, 5.429, 5.43], [10.202, 9.527, 8.888], [5.679, 7.827, 7.087], [1.402, 2.476, 11.087], [5.149, 3.364, 6.157], [10.038, 2.383, 5.763], [9.385, 9.998, 7.607], [8.171, 4.303, 7.585], [5.798, 0.552, 6.602], [2.598, 0.79, 7.982], [9.48, 3.697, 8.333], [8.848, 3.365, 5.223], [8.238, 10.042, 11.416], [4.233, 8.568, 6.892], [8.085, 8.664, 10.574], [8.992, 3.109, 9.765], [7.244, 10.468, 6.222], [8.555, 5.945, 5.453], [9.135, 7.288, 6.172], [7.573, 5.637, 13.587], [5.175, 2.313, 8.909], [8.223, 7.359, 7.531], [0.26, 7.228, 6.35], [1.817, 6.752, 6.385], [8.934, 8.699, 5.371], [9.769, 0.104, 11.498], [0.948, 1.815, 23.12], [10.417, 9.04, 19.471], [3.543, 3.565, 22.036], [5.161, 0.167, 14.415], [8.791, 7.065, 22.012], [6.742, 8.875, 18.56], [2.426, 5.314, 21.74], [5.908, 3.035, 18.311], [7.671, 5.316, 21.728], [2.967, 3.071, 14.319], [4.914, 3.569, 23.509], [7.356, 10.559, 23.546], [6.208, 1.813, 23.132], [3.67, 10.432, 19.706], [3.544, 7.067, 22.033], [7.981, 7.22, 18.115], [8.789, 10.565, 22.011], [2.1, 3.562, 23.557], [7.728, 7.453, 16.153], [6.0, 0.502, 16.365], [3.4, 0.958, 14.861], [6.208, 5.315, 23.129], [10.158, 3.564, 23.487], [0.952, 5.312, 23.122], [9.363, 8.92, 17.738], [6.772, 5.653, 18.307], [8.308, 1.531, 18.036], [4.953, 1.821, 21.55], [4.953, 8.815, 21.549], [7.357, 7.065, 23.543], [2.099, 7.065, 23.549], [1.145, 7.5, 19.451], [7.672, 8.814, 21.725], [10.2, 1.818, 21.531], [8.907, 3.571, 19.773], [3.492, 1.85, 17.486], [10.201, 8.819, 21.532], [9.081, 7.198, 19.881], [5.697, 8.792, 14.393], [6.21, 8.812, 23.127], [0.466, 4.344, 16.836], [7.356, 3.566, 23.545], [0.952, 8.816, 23.12], [0.802, 2.614, 18.38], [3.541, 10.568, 22.032], [4.912, 10.568, 23.504], [6.792, 3.874, 16.117], [2.098, 10.565, 23.553], [2.663, 1.672, 19.189], [9.496, 5.603, 17.887], [7.726, 3.849, 17.947], [8.998, 10.481, 19.968], [10.159, 7.066, 23.487], [4.912, 7.066, 23.509], [3.897, 7.188, 19.964], [7.749, 10.319, 17.243], [0.969, 9.371, 15.089], [4.725, 8.736, 19.137], [4.178, 3.911, 15.62], [0.222, 5.832, 19.531], [8.789, 3.566, 22.012], [9.783, 1.779, 19.439], [2.425, 1.817, 21.737], [10.2, 5.313, 21.534], [8.812, 10.53, 15.595], [2.427, 8.818, 21.739], [4.951, 5.32, 21.55], [0.05, 5.519, 15.161], [10.156, 10.571, 23.486], [7.672, 1.814, 21.734], [1.629, 5.15, 18.261], [5.237, 2.45, 16.564], [2.229, 4.876, 13.688], [4.539, 7.669, 17.45], [1.783, 10.155, 13.527], [0.938, 10.737, 18.982], [1.491, 3.114, 15.671], [0.185, 9.602, 12.369], [7.829, 5.057, 10.911], [9.314, 3.298, 16.571], [4.224, 5.203, 18.782], [3.288, 3.376, 19.946], [-0.057, 3.886, 12.983], [5.455, 2.235, 12.13], [1.499, 7.585, 11.026], [8.166, 3.195, 14.317], [5.579, 6.713, 15.369], [9.513, 8.185, 14.574], [1.363, 1.664, 13.54], [4.795, 0.359, 12.268], [0.724, 0.814, 16.304]]}, "run_times": ["melt and quench of 2 cells with the learned potential PET-MAD, 64 runs (163 atoms): 2,132 to 4,833 s each on 4 vCPUs (AMD EPYC, Intel Xeon).", "r²SCAN relaxation, 127 runs (163 atoms): 269 to 2,180 s each on 16 vCPUs (AMD EPYC, Intel Xeon).", "HSE06 single point, 4 runs (163 atoms): 701 to 1,604 s each on 16 vCPUs (AMD EPYC, Intel Xeon)."]}